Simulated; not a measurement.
{"formula": "CuSCN", "space_group": "P6_3mc", "property": "Seebeck coefficient against doping and temperature", "of": {"carriers": "holes"}, "method": {"name": "Boltzmann equation at a constant relaxation time, on r²SCAN's bands with spin–orbit coupling", "program": "The DFT code and BoltzTraP2 26.3.1", "known_error": "In our only tests with gaps over 1 eV in r²SCAN, on three oxides and TiCoSb, whose gaps reach 2.2 eV, it fell short of all 14 measured coefficients, typically by a third. Our checks add no k-points between the lines that a note describes, so a value can occasionally be off by several times what they show, above all where many bands cross near an edge, as in a supercell."}, "notes": ["Each mass is that of one parabolic band with as many holes and the same conductivity or Seebeck coefficient.", "The values without an axis are for grains of all orientations side by side.", "While one sign of carrier conducts, the coefficient depends on how the relaxation time changes with energy, and not on its length. The second set of values has scattering in proportion to the density of states, which in doped crystals missed measurements by more, nearly always falling short, and sometimes had the wrong sign.", "The highest power factor is sought among the dopings of 10¹⁷ to 10²¹ per cm³ that give the coefficient the carriers' own sign, and leave the Fermi level within 0.5 eV of the gap.", "Doping only moves the Fermi level in the static crystal's bands, which is crude at 10²¹ per cm³. Phonon drag and polarons are left out, and whether the crystal can be so doped or so heated isn't calculated.", "The remaining notes are on the crystal's structure and ground state.", "r²SCAN puts Cu's and Ag's filled d levels too high, so such a compound's gap is typically 0.6 to 1.1 eV too narrow, and can close."], "values": {"net_doping_per_cm3": [1e+18, 1e+19, 1e+20, 1e+21], "seebeck_coefficient_microvolt_per_K": {"300 K": [549, 354, 177, 51], "600 K": [650, 453, 260, 95], "900 K": [704, 506, 310, 131]}, "seebeck_coefficient_with_scattering_by_density_of_states_microvolt_per_K": {"300 K": [470, 278, 123, 30], "600 K": [586, 389, 204, 59], "900 K": [644, 446, 254, 85]}, "seebeck_coefficient_by_axis_microvolt_per_K": {"a": {"300 K": [551, 356, 180, 53], "600 K": [655, 457, 264, 100], "900 K": [710, 512, 316, 138]}, "c": {"300 K": [548, 352, 173, 50], "600 K": [645, 447, 254, 88], "900 K": [696, 498, 302, 121]}}, "conductivity_over_relaxation_time_1e18_per_ohm_m_s": {"300 K": [0.025, 0.25, 2.5, 24], "600 K": [0.024, 0.24, 2.4, 23], "900 K": [0.024, 0.24, 2.4, 22]}, "conductivity_over_relaxation_time_by_axis_1e18_per_ohm_m_s": {"a": {"300 K": [0.019, 0.19, 1.9, 20], "600 K": [0.02, 0.2, 2.0, 20], "900 K": [0.02, 0.2, 2.0, 19]}, "c": {"300 K": [0.035, 0.35, 3.5, 32], "600 K": [0.034, 0.34, 3.4, 31], "900 K": [0.032, 0.32, 3.2, 29]}}, "fermi_level_below_the_valence_band_top_eV": {"300 K": [-0.09, -0.03, 0.05, 0.22], "600 K": [-0.25, -0.13, 0.0, 0.21], "900 K": [-0.43, -0.25, -0.06, 0.19]}, "conductivity_mass_in_electron_masses": {"300 K": [1.1, 1.1, 1.1, 1.2], "600 K": [1.1, 1.2, 1.2, 1.2], "900 K": [1.2, 1.2, 1.2, 1.3]}, "seebeck_mass_in_electron_masses": {"300 K": [1.5, 1.6, 1.7, 1.7], "600 K": [1.7, 1.7, 1.7, 1.7], "900 K": [1.7, 1.7, 1.7, 1.7]}, "highest_power_factor_over_relaxation_time_1e10_W_per_m_K2_s": {"300 K": 8.5, "600 K": 23, "900 K": 39}, "doping_at_that_power_factor_per_cm3": {"300 K": 2e+20, "600 K": 5e+20, "900 K": 8e+20}, "seebeck_coefficient_at_that_power_factor_microvolt_per_K": {"300 K": 122, "600 K": 141, "900 K": 147}, "gap_of_these_bands_eV": 2.15}, "structure": {"cell": {"a": 3.789, "c": 10.915}, "sites": [["Cu", "2b", "1/3", "2/3", 0], ["C", "2b", "1/3", "2/3", 0.2793], ["N", "2b", "1/3", "2/3", 0.1726], ["S", "2b", "1/3", "2/3", 0.4315]], "relaxed_in": "r²SCAN", "starting_structure": "a calculated one from the Materials Project"}, "ground_state": {"method": "r²SCAN", "program": "dft", "energy_above_hull_meV_per_atom": 286, "magnetic_order": "none"}, "notes_on_the_results": {"notes": ["The bands have a gap of 2.15 eV, against a gap of 2.17 eV without spin–orbit coupling.", "Within 0.3 eV of their top, the valence bands have maxima at Γ (one valley) and at Γ (one valley, 0.04 eV lower).", "The sums count the calculated bands' states within 1.2 eV of the band edges, with BoltzTraP2's limit on the Fermi function's argument (fd._FD_XMAX) set to 60. For the second set, our script finds the mean squared velocity at each energy in bins of 0.005 meV, on up to eight randomly shifted k-meshes.", "BoltzTraP2 interpolated the bands from 414 k-points that symmetry leaves distinct, and misses further points near the edges by about 1 meV. The crystal's lattice planes lie up to 10.9 Å apart, so each k-point near a band edge was put on a line of 16 across the zone, at right angles to those planes. As a check, the sums were repeated with lines of half as many, and with a Fourier series that is smoother from one line to the next, each time with other random shifts. That changes the given tables of Seebeck coefficients and conductivities by 4% or less, with a coefficient's size taken as at least 86 μV/K and at most 500."]}, "run_times": {"this_property": ["r²SCAN+SOC single point with band energies, 2 runs (8 atoms, 108 k-points): 9 s (bands at 42 k-points) and 12 s (bands at 118 k-points) on 16 vCPUs (AMD EPYC).", "r²SCAN+SOC single point with band energies (8 atoms, 108 k-points, bands at 21 k-points): 17 s on 4 vCPUs (AMD EPYC).", "r²SCAN+SOC single point with band energies, 2 runs (8 atoms, 108 k-points): 2.3 min (bands at 140 k-points) and 2.7 min (bands at 139 k-points) on 4 vCPUs (Intel Xeon).", "BoltzTraP2, band interpolation and Boltzmann transport, 3 runs (8 atoms, 16 bands): from 38 s (414 irreducible k-points) to 55 s (278 irreducible k-points) on 4 vCPUs (AMD EPYC), summing to 2.2 min.", "BoltzTraP2, band interpolation and search for valleys (8 atoms, 16 bands, 141 irreducible k-points): 4 s on 4 vCPUs (AMD EPYC).", "Together these used 36 vCPU-minutes."]}}